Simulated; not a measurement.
{"formula": "MnAuAl", "space_group": "P6_3/mmc", "property": "Bader charges", "method": {"name": "r²SCAN, with Bader's analysis of the density", "program": "our DFT code", "known_error": "In our tests on over 100 crystals, our DFT code's and VASP's mean charges of an element differed by 0.01 e in the median, and by about 0.3 e at most, in perchlorates, where our DFT code's match a calculation with all the electrons."}, "notes": ["A Bader charge is not an oxidation state: in a salt it's usually smaller, and in an alloy it also counts how the atoms share the space.", "Our own script averages the atoms' charges, and gives any maximum of the density on a bond between two like atoms of a non-metal or metalloid to those atoms.", "Electrons between the atoms, as in an electride, count as an atom's unless the density has a maximum there.", "The values leave out spin–orbit coupling.", "The remaining notes are on the crystal's structure and ground state.", "r²SCAN can give a metal moments that are too large, or that the real one lacks, and can choose the wrong order.", "r²SCAN's large moments on Mn made several metals' volumes over 5% too large in our tests."], "caution": "The crystal's structure or ground state is in some doubt; see the notes after the results.", "values": {"mean_charges_e": {"Mn": 0.7, "Au": -2.42, "Al": 1.71}, "mean_basin_volumes_Å3": {"Mn": 12.4, "Au": 27.6, "Al": 7.5}}, "structure": {"cell": {"a": 4.4, "c": 5.673}, "sites": [["Mn", "2a", 0, 0, 0], ["Au", "2c", "1/3", "2/3", 0.25], ["Al", "2d", "1/3", "2/3", 0.75]], "relaxed_in": "r²SCAN", "starting_structure": "a calculated one from the Alexandria database"}, "ground_state": {"method": "r²SCAN", "program": "our DFT code", "energy_above_hull_meV_per_atom": 9, "magnetic_order": "antiferromagnetic"}, "notes_on_the_results": {"notes": ["The remaining notes are on the crystal's structure and ground state.", "In its magnetic order, a distortion strains the crystal by up to 0.2% and shifts atoms by up to 0.01 Å, which is averaged out in the structure that is given."]}, "run_times": {"this_property": ["Our DFT code, r²SCAN single point with Bader charges (12 atoms, 480 k-points, spin-polarised): 28 s on 16 vCPUs (AMD EPYC)."]}}